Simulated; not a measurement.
{"formula": "AlAs", "space_group": "F-43m", "property": "an error bar on a formation energy", "method": {"name": "BEEF-vdW's ensemble, starting from the crystal as relaxed in r²SCAN", "program": "VASP 6.6.1", "settings": {"compare": "elements"}, "run_in": "BEEF-vdW", "as_run": ["Energies in BEEF-vdW, by VASP. Each spread is one standard deviation over its ensemble of functionals, with the structures and densities held.", "The crystal was relaxed again in BEEF-vdW, and its volume grew by 3.4%."], "by_quantity": ["formation energy: BEEF-vdW, with its ensemble's spread"], "in_general": "The crystal, its elements and competing phases are relaxed in BEEF-vdW, a trained functional with an ensemble of variants (Wellendorff et al., 2012). Of our 124 nonmagnetic compounds, 65% had a measured enthalpy within one spread. BEEF-vdW's formation enthalpies were 0.18 eV per atom too shallow for insulators, 0.12 for carbides, nitrides and borides, and about right for intermetallics. The spread misses errors that all variants share, as in NiO. VASP gives the energies, their parts, forces and stresses, and ASE makes the ensemble's members from the parts. Our own scripts step the structures to their minima, take differences between phases, and work out the members' spread and shares."}, "notes": ["Energies in BEEF-vdW, by VASP. Each spread is one standard deviation over its ensemble of functionals, with the structures and densities held.", "It wasn't set against any competing phase."], "structure": {"cell": {"a": 5.678}, "sites": [["Al", "4a", 0, 0, 0], ["As", "4c", 0.25, 0.25, 0.25]], "relaxed_in": "r²SCAN", "starting_structure": "a measured one from the Crystallography Open Database"}, "values": {"formation_energy_in_BEEF-vdW_in_eV_per_atom": -0.495, "spread_of_the_formation_energy_over_BEEF-vdW's_ensemble_in_eV_per_atom": 0.233}, "notes_on_the_results": {"notes": ["The crystal was relaxed again in BEEF-vdW, and its volume grew by 3.4%.", "Formation energy: −0.495 eV per atom, with a spread of 0.233, from fcc Al (space group Fm-3m) and grey As (space group R-3m)."], "on_the_method": {"uncertainty_of_the_calculation": {"formation energy": "0.23 eV per atom"}}}, "run_times": {"this_calculation": ["VASP, BEEF-vdW single point, 2 runs (2 atoms): 9 s (5×5×5 k-mesh, light settings) and 11 s (432 k-points) on 16 vCPUs (AMD EPYC).", "The learned potential PET-OMat, finite-difference Hessian to precondition DFT's relaxation (2 atoms): 10 s on 4 vCPUs (AMD EPYC).", "VASP, BEEF-vdW relaxation (2 atoms, 5×5×5 k-mesh, 3 steps): 15 s on 16 vCPUs (AMD EPYC).", "VASP, BEEF-vdW single point with its error ensemble, 3 runs: from 9 s (2 atoms, 432 k-points) to 17 s (2 atoms, 320 k-points) on 16 vCPUs (AMD EPYC), summing to 42 s.", "Together these used 21 vCPU-minutes."]}}